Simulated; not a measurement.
{"material": "amorphous SiO₂/largely crystalline HfO₂ with an oxide layer of 75% Zr and 25% Ge", "family": "dipole layers between amorphous silica and largely crystalline hafnia", "design": {"dopant": "Zr", "codopant": "Ge", "share": 25}, "added_cations_1e14_per_cm2": {"Ge": 1.81, "Zr": 5.44}, "method": "Learned potentials made this structure. NEP89 quenched the two films, and PET-MAD relaxed them, and then, with every mass set to 25 u, melted the middle of the stack at 5000 K, held it at 3200 K for 4.5 ps, cooled it to 1400 K in 9 ps and then to 100 K, and relaxed it. r²SCAN at 500 eV (PAW, Γ point, dipole correction) then relaxed it for up to 12 steps, towards 0.12 eV/Å. Atoms tagged 0 stayed where the potentials put them, and those tagged 2 moved as one body. The undoped stacks' and crystalline oxides' values were calculated beforehand in the DFT code, with the same PAW files. A threshold shift is the vacuum step of a blank, which is the same stack with a layer of HfO₂, less this stack's.", "check_against_measurements": "This method missed its check: for six elements, differences between mean shifts were 0.32 V off, where 0.25 was allowed and predicting no change gives 0.44. That supports a large change's direction, and not its size. The other quantities are unchecked. No measured shift was compared for Ge. No measured shift was compared for Zr.", "limits": "There is no silicon channel, gate metal or fixed charge, and the layer was put at the interface by hand. The potentials have no explicit long-range electrostatics. PET-MAD's energies favour large dipoles more than r²SCAN's do, so it probably exaggerates differences between layers. The slab's free faces can set its gap. The melt's height is fixed by an assumed volume for each oxide, which the added thickness mostly repeats.", "note": "This is one small glass. Its step scatters from glass to glass by 0.6 to 1.2 V, depending on the layer, so only the mean of many is a prediction. A state's shares are as the DFT code divides it among the atoms, and another division would give other shares.", "zero_of_the_shifts": "The blank only adds HfO₂ to HfO₂, which should shift nothing, yet its vacuum step lies 0.26 ± 0.05 V from that of the stack with no layer, for an unknown cause. So the zero of these shifts is unsure by about that much, and those from the blank were mostly more negative than the measured ones. This layer's mean shift is negative from the blank and positive from the stack with no layer, so the calculation doesn't show which way it moves a threshold.", "threshold_shift_of_all_cells_V": {"mean": -0.097, "standard_error": 0.07, "cells": 127, "mean_from_the_stack_with_no_layer": 0.168}, "r2SCAN": {"vacuum_step_hafnia_less_silica_eV": -0.814, "slab_gap_eV": 4.118, "highest_filled_state_shares": {"O": 0.96, "Si": 0.0, "Hf": 0.04, "Zr": 0.0, "Ge": 0.0}, "lowest_empty_state_shares": {"O": 0.36, "Si": 0.0, "Hf": 0.18, "Zr": 0.45, "Ge": 0.01}, "threshold_shift_V": -0.481, "largest_force_left_eV_per_angstrom": 0.044, "dopants": {"Ge": {"effective_coordination_number": 4.36, "oxygen_bond_angstrom": 1.794, "share_of_its_oxygens_on_Si": 0.22, "share_of_its_oxygens_on_Hf": 0.67}, "Zr": {"effective_coordination_number": 4.95, "oxygen_bond_angstrom": 2.058, "share_of_its_oxygens_on_Si": 0.27, "share_of_its_oxygens_on_Hf": 0.65}}, "Si_O_Si_bridges": 43, "oxygens_on_one_Si": 10, "O_O_bonds": 0}, "structure_from_the_learned_potentials": {"cell_angstrom": [10.5, 10.5, 29.0], "elements": "O O Si O O O O Si O O O Si O O O Si O Si Si O O O O O O O Si O Si Si O O O Si O O Si O Si O Si O O O O Si O O Si O Si O O O O Si O O Si O O Si Si O O Si Si O Si Si O O O O Hf O O O O O O O O O Hf Hf O Hf Hf O O Hf O Hf O O O Hf O Hf Hf O O O O O O Hf Hf O O O Hf Hf O O Hf O Hf O O Hf O O O Hf O O O O Hf Hf O Hf O O O Hf O O O O Hf Hf Zr O O O O O O Zr O O Zr O O Ge Zr O O Ge O Zr O O Zr O", "tags": "100010011000011001001011001001101010111110011001111100111000010011110011221211122212221211122112112121212221221112121211222212211112221121112121111111111111111111111111", "positions_angstrom": [[6.394, 9.018, 9.804], [10.329, 9.98, 5.356], [3.38, 1.358, 6.06], [6.757, 5.049, 8.253], [0.791, 9.459, 9.841], [6.169, 8.656, 5.556], [4.841, 9.188, 7.739], [3.322, 7.928, 10.817], [3.289, 6.559, 9.902], [3.032, 5.545, 5.131], [8.821, 7.913, 5.432], [7.364, 7.682, 6.1], [7.902, 3.769, 6.284], [8.135, 7.287, 10.33], [3.334, 2.095, 10.463], [0.332, 0.782, 6.175], [10.494, 8.426, 7.465], [4.184, 2.061, 9.07], [10.331, 9.633, 8.554], [9.469, 2.91, 8.281], [9.062, 4.964, 9.949], [4.723, 3.605, 8.881], [5.696, 5.386, 10.552], [5.277, 0.859, 9.312], [10.488, 4.592, 6.576], [1.016, 7.548, 5.166], [10.05, 3.749, 9.55], [3.54, 8.05, 5.794], [9.413, 3.357, 6.72], [4.192, 5.697, 11.008], [2.231, 3.286, 16.095], [0.295, 0.471, 7.778], [10.263, 2.854, 10.872], [10.304, 8.426, 5.834], [3.874, 9.257, 10.156], [1.853, 0.997, 5.739], [0.543, 8.487, 11.12], [8.338, 10.457, 17.929], [3.758, 2.779, 11.903], [4.19, 7.077, 11.982], [9.658, 2.568, 12.372], [9.912, 2.078, 5.852], [6.963, 6.157, 5.796], [6.93, 3.04, 10.163], [0.921, 4.479, 9.044], [3.625, 4.202, 5.898], [1.872, 6.428, 7.297], [2.063, 8.361, 11.768], [7.728, 8.368, 9.202], [6.629, 7.661, 15.968], [6.106, 4.242, 9.473], [9.878, 1.07, 12.822], [3.558, 1.579, 7.666], [3.666, 2.724, 5.208], [8.087, 3.033, 12.464], [5.107, 9.758, 9.217], [3.052, 6.149, 15.601], [4.324, 0.111, 5.592], [2.386, 6.914, 5.813], [5.187, 4.408, 6.265], [7.48, 7.823, 7.699], [9.29, 6.278, 10.855], [4.714, 9.126, 6.137], [2.556, 3.998, 7.121], [0.062, 3.484, 13.468], [6.155, 8.343, 14.56], [6.874, 2.289, 11.633], [2.834, 2.302, 13.122], [6.7, 4.818, 6.642], [1.29, 4.928, 7.533], [4.896, 7.252, 14.38], [8.813, 9.58, 9.106], [6.327, 5.898, 23.804], [1.077, 8.652, 22.044], [2.893, 3.473, 18.073], [1.068, 5.924, 21.852], [9.841, 4.757, 20.202], [8.603, 2.889, 16.741], [4.419, 2.162, 17.544], [4.58, 8.654, 22.032], [4.579, 0.679, 21.847], [6.327, 0.648, 23.8], [0.042, 5.695, 15.168], [2.824, 5.899, 23.798], [9.829, 9.772, 22.341], [8.075, 1.935, 23.437], [10.38, 8.272, 16.846], [8.076, 7.184, 23.434], [0.854, 1.22, 19.679], [2.81, 4.596, 20.206], [10.359, 5.633, 17.899], [4.577, 1.937, 23.431], [4.575, 3.402, 22.042], [4.629, 0.854, 19.589], [2.871, 1.907, 19.622], [9.826, 8.337, 23.869], [6.278, 10.139, 20.244], [7.902, 0.797, 19.774], [6.324, 8.339, 23.856], [4.409, 5.842, 19.724], [4.576, 7.189, 23.426], [6.5, 1.548, 16.227], [6.324, 3.089, 23.865], [6.288, 5.316, 20.304], [1.072, 3.4, 22.041], [9.824, 5.895, 23.804], [8.082, 8.649, 22.044], [8.378, 10.008, 12.79], [9.822, 4.519, 22.334], [9.823, 3.087, 23.862], [2.79, 7.243, 19.934], [6.401, 2.046, 19.216], [8.119, 5.997, 19.756], [2.823, 4.52, 22.334], [9.719, 10.118, 20.217], [2.83, 8.338, 23.855], [1.183, 6.591, 16.533], [9.83, 0.646, 23.813], [9.626, 3.759, 18.228], [3.167, 9.816, 20.069], [2.824, 3.088, 23.861], [2.83, 9.771, 22.33], [8.082, 0.673, 21.856], [4.578, 5.924, 21.848], [10.277, 7.407, 19.877], [1.075, 1.935, 23.433], [2.831, 0.647, 23.798], [5.354, 2.529, 12.198], [4.756, 7.322, 18.328], [1.634, 8.295, 14.874], [6.346, 3.317, 17.393], [6.326, 4.52, 22.336], [8.073, 3.396, 22.041], [1.073, 7.186, 23.433], [7.736, 4.544, 18.413], [2.414, 8.362, 17.39], [8.074, 5.923, 21.852], [1.115, 5.946, 19.694], [9.323, 5.834, 12.428], [0.848, 10.44, 18.206], [1.072, 0.677, 21.852], [0.965, 2.92, 18.437], [6.333, 9.772, 22.33], [8.53, 0.955, 16.212], [4.729, 0.493, 16.233], [2.765, 0.573, 15.544], [0.119, 0.936, 15.67], [5.352, 9.733, 14.882], [0.199, 7.013, 10.518], [9.454, 2.135, 19.575], [1.687, 5.837, 12.979], [1.252, 9.783, 16.305], [4.747, 4.576, 18.181], [9.935, 8.909, 12.16], [1.599, 2.151, 14.733], [7.098, 8.488, 13.275], [8.213, 10.382, 14.676], [0.121, 5.307, 13.501], [2.887, 7.158, 13.872], [6.011, 4.682, 15.983], [7.851, 7.67, 18.833], [3.444, 8.547, 18.807], [3.566, 4.4, 11.684], [5.115, 6.361, 16.347], [7.25, 0.728, 11.664], [4.5, 10.022, 17.981], [9.502, 8.726, 18.62], [2.256, 5.518, 17.97]]}, "structure_after_r2SCAN": {"cell_angstrom": [10.5, 10.5, 29.0], "elements": "O O Si O O O O Si O O O Si O O O Si O Si Si O O O O O O O Si O Si Si O O O Si O O Si O Si O Si O O O O Si O O Si O Si O O O O Si O O Si O O Si Si O O Si Si O Si Si O O O O Hf O O O O O O O O O Hf Hf O Hf Hf O O Hf O Hf O O O Hf O Hf Hf O O O O O O Hf Hf O O O Hf Hf O O Hf O Hf O O Hf O O O Hf O O O O Hf Hf O Hf O O O Hf O O O O Hf Hf Zr O O O O O O Zr O O Zr O O Ge Zr O O Ge O Zr O O Zr O", "tags": "100010011000011001001011001001101010111110011001111100111000010011110011221211122212221211122112112121212221221112121211222212211112221121112121111111111111111111111111", "positions_angstrom": [[6.385, 9.07, 9.794], [10.329, 9.98, 5.356], [3.38, 1.358, 6.06], [6.757, 5.049, 8.253], [0.777, 9.503, 9.847], [6.169, 8.656, 5.556], [4.841, 9.188, 7.739], [3.28, 8.008, 10.82], [3.233, 6.661, 9.882], [3.032, 5.545, 5.131], [8.821, 7.913, 5.432], [7.364, 7.682, 6.1], [7.902, 3.769, 6.284], [8.085, 7.331, 10.32], [3.302, 2.122, 10.451], [0.332, 0.782, 6.175], [10.494, 8.426, 7.465], [4.169, 2.075, 9.072], [10.331, 9.633, 8.554], [9.469, 2.91, 8.281], [9.066, 5.048, 9.88], [4.723, 3.605, 8.881], [5.622, 5.457, 10.516], [5.278, 0.892, 9.304], [10.488, 4.592, 6.576], [1.016, 7.548, 5.166], [10.028, 3.796, 9.536], [3.54, 8.05, 5.794], [9.413, 3.357, 6.72], [4.122, 5.781, 10.986], [2.207, 3.64, 16.042], [0.295, 0.471, 7.778], [10.201, 2.96, 10.894], [10.304, 8.426, 5.834], [3.858, 9.327, 10.161], [1.853, 0.997, 5.739], [0.488, 8.571, 11.145], [8.198, 10.943, 17.89], [3.69, 2.873, 11.869], [4.131, 7.14, 11.983], [9.598, 2.703, 12.393], [9.912, 2.078, 5.852], [6.963, 6.157, 5.796], [6.927, 3.126, 10.193], [0.924, 4.487, 9.042], [3.625, 4.202, 5.898], [1.872, 6.428, 7.297], [2.024, 8.47, 11.771], [7.706, 8.408, 9.188], [6.483, 7.856, 15.975], [6.072, 4.29, 9.481], [9.839, 1.203, 12.818], [3.558, 1.579, 7.666], [3.666, 2.724, 5.208], [8.022, 3.145, 12.517], [5.094, 9.793, 9.211], [2.858, 6.458, 15.576], [4.324, 0.111, 5.592], [2.386, 6.914, 5.813], [5.187, 4.408, 6.265], [7.48, 7.823, 7.699], [9.249, 6.339, 10.826], [4.714, 9.126, 6.137], [2.556, 3.998, 7.121], [-0.019, 3.658, 13.476], [6.035, 8.651, 14.626], [6.823, 2.398, 11.667], [2.764, 2.446, 13.098], [6.7, 4.818, 6.642], [1.29, 4.928, 7.533], [4.669, 7.716, 14.413], [8.806, 9.602, 9.082], [6.153, 6.433, 23.766], [0.903, 9.187, 22.006], [2.739, 3.903, 18.036], [0.895, 6.459, 21.814], [9.661, 5.253, 20.163], [8.44, 3.311, 16.757], [4.304, 2.572, 17.564], [4.407, 9.189, 21.994], [4.406, 1.214, 21.809], [6.154, 1.183, 23.762], [-0.109, 5.941, 15.153], [2.651, 6.434, 23.76], [9.656, 10.307, 22.303], [7.902, 2.47, 23.399], [10.209, 8.667, 16.801], [7.902, 7.718, 23.396], [0.688, 1.665, 19.612], [2.644, 5.084, 20.171], [10.194, 6.086, 17.879], [4.403, 2.471, 23.393], [4.402, 3.937, 22.004], [4.474, 1.339, 19.541], [2.693, 2.38, 19.579], [9.653, 8.871, 23.831], [6.114, 10.651, 20.207], [7.747, 1.291, 19.741], [6.151, 8.874, 23.818], [4.244, 6.309, 19.685], [4.403, 7.724, 23.388], [6.369, 1.986, 16.148], [6.151, 3.624, 23.827], [6.122, 5.794, 20.256], [0.899, 3.934, 22.003], [9.65, 6.43, 23.766], [7.909, 9.184, 22.006], [8.346, 10.164, 12.844], [9.648, 5.053, 22.296], [9.65, 3.622, 23.824], [2.625, 7.72, 19.884], [6.268, 2.544, 19.19], [7.942, 6.489, 19.707], [2.65, 5.055, 22.296], [9.559, 10.614, 20.177], [2.656, 8.873, 23.817], [0.99, 6.965, 16.484], [9.656, 1.181, 23.775], [9.46, 4.214, 18.225], [2.997, 10.304, 20.015], [2.65, 3.623, 23.823], [2.656, 10.306, 22.292], [7.909, 1.208, 21.818], [4.404, 6.458, 21.81], [10.146, 7.908, 19.818], [0.901, 2.47, 23.395], [2.658, 1.182, 23.76], [5.291, 2.66, 12.18], [4.593, 7.769, 18.293], [1.45, 8.587, 14.826], [6.228, 3.756, 17.339], [6.153, 5.055, 22.298], [7.9, 3.93, 22.003], [0.9, 7.72, 23.395], [7.57, 5.055, 18.335], [2.276, 8.793, 17.329], [7.9, 6.458, 21.814], [0.953, 6.432, 19.666], [9.221, 5.914, 12.396], [0.674, 10.853, 18.153], [0.898, 1.212, 21.814], [0.794, 3.336, 18.322], [6.16, 10.306, 22.292], [8.374, 1.382, 16.161], [4.604, 0.917, 16.215], [2.642, 0.881, 15.525], [0.001, 1.363, 15.658], [5.363, 10.089, 15.019], [0.158, 7.096, 10.542], [9.31, 2.625, 19.583], [1.577, 6.012, 12.987], [1.083, 10.136, 16.259], [4.593, 5.049, 18.117], [9.883, 9.016, 12.174], [1.529, 2.467, 14.726], [6.982, 8.738, 13.339], [8.188, 10.648, 14.708], [0.015, 5.486, 13.505], [2.723, 7.433, 13.853], [5.772, 5.006, 15.878], [7.696, 8.191, 18.832], [3.292, 9.015, 18.76], [3.464, 4.478, 11.603], [4.894, 6.674, 16.353], [7.194, 0.839, 11.703], [4.371, 10.46, 17.963], [9.36, 9.212, 18.581], [2.085, 5.938, 17.933]]}, "run_times": ["melt and quench of 2 cells with the learned potential PET-MAD, 64 runs (168 atoms): 2,061 to 4,903 s each on 4 vCPUs (AMD EPYC, Intel Xeon).", "r²SCAN relaxation, 128 runs (168 atoms): 101 to 600 s each on 16 vCPUs (AMD EPYC, Intel Xeon).", "HSE06 single point, 4 runs (168 atoms): 434 to 776 s each on 16 vCPUs (AMD EPYC, Intel Xeon)."]}